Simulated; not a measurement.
{"material": "amorphous In₅₀Ge₃₀Si₂₀ oxide", "nominal_atomic_percent": {"Ge": 10.91, "In": 18.18, "O": 63.64, "Si": 7.27}, "how_its_cells_were_made": "The learned potential PET-MAD-S 1.6 cooled 6 melts of about 99 atoms (starting temperature 3400 to 3800 K) at 76 to 84 K/ps, with its pressure corrected to DFT's, to 45% of their starting temperature, and then to 300 K in a few ps. VASP, in r²SCAN+rVV10 without spin, then relaxed each glass's atoms and volume at 0 K. Springs kept the hot anions from pairing. So fast a quench leaves more disorder than a real glass has, and the composition may really crystallise or unmix.", "cell": "Number 6 of 6. One cell's values scatter about the glass's.", "atoms_in_the_cell": {"Ge": 11, "In": 18, "O": 63, "Si": 7}, "structure": {"method": "A learned potential's quench, last relaxed in r²SCAN+rVV10 by our DFT code.", "cubic_cell_side_angstrom": 10.825, "positions_angstrom": {"Ge": [[3.64, 0.85, 10.15], [6.96, 8.82, 2.26], [4.29, 6.59, 9.57], [10.25, 10.79, 4.3], [7.36, 2.55, 7.4], [10.06, 2.96, 7.02], [6.61, 0.86, 9.93], [5.39, 4.07, 0.43], [1.31, 10.73, 7.92], [2.53, 8.45, 6.47], [7.28, 0.65, 4.34]], "In": [[4.51, 3.2, 7.85], [1.89, 8.67, 10.22], [2.12, 2.77, 5.46], [10.07, 9.48, 1.18], [10.34, 4.41, 4.21], [10.2, 1.7, 9.97], [2.32, 9.42, 3.21], [7.94, 4.6, 9.97], [4.39, 0.21, 5.74], [8.65, 2.37, 1.9], [2.8, 6.28, 4.23], [6.24, 3.85, 4.39], [9.41, 7.93, 4.72], [8.03, 5.74, 2.37], [5.15, 0.58, 2.16], [1.38, 1.2, 1.82], [8.74, 10.4, 7.56], [4.47, 7.39, 1.69]], "O": [[1.99, 0.6, 6.53], [6.18, 1.9, 3.7], [8.7, 1.68, 6.63], [5.33, 9.31, 1.73], [8.24, 0.5, 9.44], [5.84, 7.27, 9.12], [4.03, 9.27, 6.69], [6.89, 5.78, 4.41], [2.66, 2.35, 3.3], [2.77, 6.66, 6.44], [8.21, 8.82, 1.06], [3.35, 0.69, 1.04], [1.55, 4.73, 4.62], [4.26, 4.52, 3.71], [2.42, 4.09, 7.24], [0.01, 7.89, 10.59], [7.13, 10.55, 2.87], [7.9, 6.1, 8.05], [9.81, 7.29, 6.57], [6.91, 4.38, 1.21], [10.02, 9.33, 3.3], [4.69, 7.35, 4.21], [2.49, 6.46, 9.01], [6.21, 7.32, 6.42], [7.28, 8.29, 4.15], [8.89, 6.1, 0.24], [10.56, 10.7, 8.69], [8.56, 3.42, 8.33], [1.35, 9.77, 1.27], [2.59, 7.44, 2.49], [0.3, 2.44, 8.26], [10.75, 3.51, 2.32], [4.51, 3.05, 1.55], [0.56, 5.31, 0.27], [1.7, 8.41, 4.94], [4.41, 5.35, 8.12], [9.75, 4.7, 6.49], [8.31, 3.79, 3.44], [9.09, 3.14, 0.07], [8.97, 1.16, 3.94], [6.35, 3.61, 6.48], [3.94, 10.61, 3.76], [2.28, 10.74, 9.48], [6.0, 3.84, 9.64], [9.79, 9.98, 5.78], [6.17, 1.62, 8.29], [9.71, 6.3, 3.47], [1.19, 2.63, 0.28], [1.51, 8.91, 7.86], [6.64, 1.5, 0.74], [1.02, 0.39, 3.77], [3.77, 8.01, 10.56], [6.63, 0.13, 5.84], [5.13, 10.74, 9.9], [4.08, 2.24, 6.02], [7.71, 8.77, 8.06], [10.09, 0.8, 1.14], [2.35, 4.51, 1.82], [4.49, 5.61, 0.26], [6.5, 7.07, 1.95], [0.02, 2.63, 5.44], [3.67, 2.44, 9.55], [10.33, 5.9, 8.82]], "Si": [[6.18, 7.19, 4.81], [0.95, 4.01, 1.14], [6.88, 7.44, 7.89], [2.83, 5.57, 7.66], [10.36, 6.33, 10.41], [3.41, 3.61, 2.65], [9.45, 6.02, 7.45]]}}, "density": {"method": "The volume that VASP's r²SCAN+rVV10 gave after the learned potential's quench.", "known_error": "It was 4% from the measured density (root mean square) in 45 oxide glasses and dense films.", "g_per_cm3": 5.33}, "thermal_conductivity": {"method": "Calculated by the harmonic theory of Allen and Feldman, in r²SCAN+rVV10 without spin, by our plane-wave PAW DFT code. That relaxed the cell's atoms again at its volume, to 0.003 eV/Å, and found its force constants by perturbation theory, at 500 eV and Γ. They were interpolated to 4×4×4 wavevectors, with the long-ranged forces of the Born charges. A mode's diffusivity sums its couplings to the others by the heat flux, and we gave that sum's delta function a Gaussian's standard deviation of 1.1 meV, which is four spacings of the lower half of the modes. The modes have Bose–Einstein statistics, and the structure is frozen at every temperature. Anharmonicity, the long free paths of sound waves, any electrons' heat and a film's interfaces are left out.", "known_error": "It usually reads low, and it failed its check on films. For about 55 bulk oxide glasses at room temperature, it gave a median 0.8 of the measured value, and 0.65 to 1.1 for eight in ten. About a quarter of those were measured as diffusivities, which we multiplied by our own heat capacities. For 19 oxide and nitride films the median was 0.8 too, but that range was 0.5 to 1.6, and it predicted the changes between one laboratory's films no better than assuming none. In–Zn and In–Ga–Zn oxides read 0.45 to 0.75, and no oxide of Hf or Zr could be checked. Other temperatures are nearly unchecked, and the cold values can be much lower still, as Si₃N₄'s was at 100 K.", "at_300_k_w_per_m_k": 0.639, "along_x_y_and_z_at_300_k_w_per_m_k": [0.669, 0.626, 0.622], "by_temperature_w_per_m_k": {"100 K": 0.377, "150 K": 0.484, "200 K": 0.555, "250 K": 0.604, "300 K": 0.639, "400 K": 0.682, "500 K": 0.707, "600 K": 0.722}}, "dielectric_response": {"method": "Perturbation theory in r²SCAN+rVV10 by our DFT code, on a shifted 2×2×2 mesh, with the ions' part from the harmonic modes at Γ. One soft mode can dominate that part in a cell.", "known_error": "These weren't themselves checked against measurements. In 356 oxide cells both constants were a median 2% above those of a method in VASP, whose static constant erred by about 25% against measured oxides. That one was 1.6 to 1.8 times too high for five of nine films with much La or Zr, and only 0.4 to 0.6 of the four highest measured constants, those of Nb₂O₅, SrTa₂O₆, LaLuO₃ and a bismuth borate.", "electronic_dielectric_constant": 3.58, "static_dielectric_constant": 13.2, "mean_born_charges_e": {"Ge": 3.34, "In": 3.3, "O": -1.9, "Si": 3.36}}, "run_times": ["r²SCAN+rVV10 relaxation, perturbation theory with a field and Allen–Feldman sums in our DFT code (99 atoms): 657 s on 16 vCPUs (AMD EPYC)."]}